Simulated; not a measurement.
{"formula": "BaZn2GaSi", "space_group": "I4mm", "property": "optical response and colour of a metal", "method": {"name": "r²SCAN", "program": "dft", "known_error": "In our tests on 21 metals, its reflectance near 633 nm missed the measured one by 4 percentage points in the median, but by 19 to 28 in copper, TiN and AuAl₂, and in an earlier test by 38 in VN."}, "notes": ["The spectrum is that of independent particles, without local fields or spin–orbit coupling. The free electrons' damping isn't calculated, but taken as 0.1 eV. The transitions between bands are smeared by 0.1 eV, and their lifetimes, which would smooth peaks and dips, are left out.", "A reflectance is a flat surface's at normal incidence, and the colour is that of its mirror reflection in daylight. They and ε are means over polarisations. The film is free-standing and has that mean ε, and the sunlight is AM1.5G. The sphere is far smaller than the wavelength, and a value for a range is a mean over photon energy.", "The lowest plasmon is taken as the first energy at which ε₁ rises through zero with an ε₂ under 2, or under 5 if that zero is sharp. The strongest peak of energy loss can lie far higher. Over 8 eV ε₁ often grazes zero, so the plasmon can be many eV wide, and another zero could have counted. Its energy hasn't been tested against measurement."], "structure": {"cell": {"a": 4.441, "c": 10.687}, "sites": [["Ba", "2a", 0, 0, 0], ["Zn", "4b", 0, 0.5, 0.2489], ["Ga", "2a", 0, 0, 0.3805], ["Si", "2a", 0, 0, 0.6217]], "relaxed_in": "r²SCAN", "starting_structure": "a calculated one from the Open Quantum Materials Database"}, "values": {"unscreened_plasma_energy_of_free_electrons_eV": 4.53, "least_unscreened_plasma_energy_over_polarisations_eV": 3.72, "polarisation_of_plasmon_and_onset": "across c", "lowest_plasmon_eV": 12.09, "interband_onset_eV": null, "reflectance_percent": {"450 nm": 54, "550 nm": 49, "633 nm": 46, "650 nm": 46}, "permittivity_at_633_nm": {"ε1": 6.4, "ε2": 17}, "interband_ε2": {"0.5 eV": 43, "0.75 eV": 23, "1 eV": 14, "1.25 eV": 14, "1.5 eV": 16, "2 eV": 17, "3 eV": 20, "5 eV": 6.1}, "colour_CIELAB": {"L*": 75, "a*": 1, "b*": -5, "C*": 5}, "sunlight_absorbed_by_an_opaque_piece_percent": 46, "daylight_through_a_10_nm_film_percent": 24, "width_of_hyperbolic_range_eV": 0.0, "absorption_of_a_small_sphere_in_water_um2_per_um3": {"400 to 700 nm": 12, "700 to 1350 nm": 7.4}, "mean_interband_ε2_from_800_to_2500_nm": 20}, "ground_state": {"method": "r²SCAN", "program": "dft", "energy_above_hull_meV_per_atom": 23, "magnetic_order": "none"}, "notes_on_the_results": {"notes": ["The free electrons' plasma energy is 4.53 eV (4.9 across c and 3.7 along c). The plasmon is given for light polarised across c, where the crystal conducts best. That polarisation's ε₁ first rises through zero at 1.32 eV, but with an ε₂ of 9.9 that is too damped to count as a plasmon. The lowest zero that is sharp, or has little loss, is the plasmon at 12.09 eV.", "Up to 8 eV, the mean ε₂ of the transitions between bands has local peaks of 43 at 0.5 eV and 22 at 2.7 eV. For light polarised across c, the ε₂ of the transitions between bands is already over 1 at 0.3 eV, the lowest energy that is looked at, so no onset is given. A clear window, in which it stays under 1 just above the plasmon, is looked for only where the plasmon lies under 5 eV.", "At 633 nm, by axis, ε is 8.3 + 14i across c and 2.7 + 23i along c. Depending on the polarisation, it reflects 42% across c and 54% along c, a contrast of 12 points.", "Between 0.5 and 5 eV, a small sphere of it in water absorbs with its most prominent peak at 1.25 eV, where its cross-section for each volume is 11 μm² per μm³ and ε is −2.8 + 9.7i for the polarisation that absorbs most. By 5 eV that cross-section has risen further, to 82. The sphere's plasmon needs ε₁ near −3.5 and a small ε₂.", "From 0.86 eV to 1.31 eV, ε₁ is negative for one polarisation and positive for another. But to count as hyperbolic it has to be larger in size than ε₂ in both, and no such range is 0.05 eV wide. Within that stretch it comes nearest at 1.08 eV, where ε is −12 + 12i across c and 12 + 21i along c."]}, "run_times": {"this_property": ["r²SCAN single point with independent-particle optics (5 atoms, 576 k-points, 62 bands, k·p interpolation between the k-points): 38 s on 4 vCPUs (AMD EPYC)."]}}